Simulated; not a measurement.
{"conductor": "CuAl2 (θ phase)", "space_group": "I4/mcm (140)", "shape": "a free-standing (110) film with both faces ending in Al that, as cut, lies 1.35 Å above the next layer, of Al", "atoms_in_the_bare_cut's_repeat": "Al30Cu14", "cover_on_the_upper_face": "N", "nominal_thickness_nm_at_r²SCAN's_lattice": 3.11, "series": ["The (110) films of CuAl2 (θ phase) with both faces ending in Al that, as cut, lies 1.35 Å above the next layer, of Al, with N on the upper face", "Covers on the 3.11 nm (110) film of CuAl2 (θ phase) with both faces ending in Al that, as cut, lies 1.35 Å above the next layer, of Al"], "about": "The ballistic conductance counts the channels that are open along the current, with the atoms at rest. It's the most that this perfect periodic structure could pass, with ideal contacts, and isn't a resistivity: a real line conducts far less once it's longer than a mean free path, and roughness can scatter its surface's states most.", "method": "Plane-wave PAW DFT in VASP, in r²SCAN, PBEsol and RPBE, at 450 eV, with the datasets N, Al and Cu, about 13 Å of vacuum and no dipole correction. The structure is r²SCAN's, and in PBEsol and RPBE it's scaled evenly to that method's own bulk volume, without being relaxed again. The self-consistent run, which gives the work function, has a Gaussian smearing of 0.06 eV, and k-points that span 60 Å or more. In its fixed potential we took the bands and their slopes at 120 k-points in r²SCAN. Our own script then continued each level linearly across its cell of that mesh, found the chemical potential at 300 K, and averaged the number of open channels over the electrons' energies. The bulk's values are calculated likewise, along the same direction. The nominal thickness is that of a layer that holds the conductor's atoms at the bulk's mean volume for an atom. The adsorption energy is over the bare film and half of a molecule of N2, at 0 K and with no zero-point energy, so a negative one binds. 1 fΩ m² is 10⁻¹⁵ Ω m², and one quantum is 77.5 µS.", "structure_found_by": "It's a flat cut through the crystal. It keeps r²SCAN's bulk lattice along its plane, in the shortest repeat. PBEsol relaxed all its atoms, both as cut and from a shaken start with no symmetry. The shaken one ended no lower, to within 12 meV, so r²SCAN then relaxed the other. Longer repeats and other packings weren't searched, so it needn't be the lowest form, and a real film might reconstruct or break up. One N atom in each repeat was then set on the upper face at 6 places in turn, and the whole film was shaken and relaxed in PBEsol. Those ended up to 1.28 eV apart, and r²SCAN relaxed the lowest, in any symmetry that it nearly had and that cost it no energy. It did the same for the next that was over 0.02 eV higher, and this is the lower of the two. Other coverages, other orders and starts beneath the face weren't tried. The cover has one atom in each repeat of the bare film, or 4.9 per nm². It's perfectly ordered, so it changes the bands but scatters nothing. Its atoms lie 4.8 Å apart, in rows that are 4.2 Å apart and run at 0° to [001] and 61° to [1-1-1]. r²SCAN's relaxation has 0.1 eV of smearing, and k-points that span 40 Å or more. With those it also tried a start with parallel moments and one with mixed signs. No moment of 0.1 μB stayed that lowers the cell by 3 meV, so the final runs start with no spin.", "tests": "Our sums gave free electrons' exact conductance within 1% in one, two and three dimensions, but they can miscount at a node or a small gap, usually upwards, unless the mesh there is very fine. Several metals' bulk conductances are within about 1% of those that a second code, our DFT code, gave by another method, and CoSi's and CuAl2's within 3%. A finer mesh moved most tested bulks' by at most about 1%. In seven films, of Cu, Ru, Mo, NiAl, MoP, CoSi and NbAs, a cutoff of 600 eV, 5 Å more vacuum, denser k-points or a finer mesh for the bands moved r²SCAN's conductance by at most 1.1%, its excess energy by 0.4% and its work function by 0.03 eV (0.7%). ", "lab_check": "The conductance hasn't been checked against measurements. The work functions missed our check, on 24 clean faces of ten elements, in films of 1.5 nm or more, against Derry, Kern and Worth's recommended values (as arXiv:1902.07811 quotes them). On average r²SCAN's were 0.28 eV (5.9%) off, PBEsol's 0.20 eV (4.2%) and RPBE's 0.41 eV (8.7%), mostly too low, where our mark was 5%. Their changes between faces were 38 to 43% off, against a mark of 35%, though about 89% had the right sign.", "results": {"r²SCAN": {"ballistic_conductance_along": {"[001]": {"in_quanta_of_2e2_over_h_per_nm_of_width": 24.3, "per_area_of_the_cross_section_per_fOhm_m2": 0.607, "the_bulk's_per_fOhm_m2": 1.11, "over_the_bulk's": 0.544, "over_the_bare_film's": 0.689, "quanta_with_the_chemical_potential_shifted_by_eV": {"-0.2": 24.7, "-0.1": 23.3, "+0.1": 23.7, "+0.2": 25.6}, "conductivity_over_the_bulk's_if_all_states_had_one_lifetime": 0.379}, "[1-1-1]": {"in_quanta_of_2e2_over_h_per_nm_of_width": 22.6, "per_area_of_the_cross_section_per_fOhm_m2": 0.565, "the_bulk's_per_fOhm_m2": 0.955, "over_the_bulk's": 0.591, "over_the_bare_film's": 0.716, "quanta_with_the_chemical_potential_shifted_by_eV": {"-0.2": 23.1, "-0.1": 22.2, "+0.1": 22.7, "+0.2": 24.1}, "conductivity_over_the_bulk's_if_all_states_had_one_lifetime": 0.397}}, "density_of_states_at_the_chemical_potential_per_eV_and_atom_of_the_conductor": 0.349, "the_bulk's_density_of_states": 0.309, "mean_of_the_two_faces'_work_functions_eV": 4.55, "adsorption_energy_eV_per_atom": -0.91}, "PBEsol": {"lengths_scaled_by": 1.0025, "ballistic_conductance_along": {"[001]": {"in_quanta_of_2e2_over_h_per_nm_of_width": 25.5, "per_area_of_the_cross_section_per_fOhm_m2": 0.635, "the_bulk's_per_fOhm_m2": 1.14, "over_the_bulk's": 0.556, "over_the_bare_film's": 0.702, "quanta_with_the_chemical_potential_shifted_by_eV": {"-0.2": 25.8, "-0.1": 25.1, "+0.1": 25.5, "+0.2": 26.3}, "conductivity_over_the_bulk's_if_all_states_had_one_lifetime": 0.387}, "[1-1-1]": {"in_quanta_of_2e2_over_h_per_nm_of_width": 24.0, "per_area_of_the_cross_section_per_fOhm_m2": 0.596, "the_bulk's_per_fOhm_m2": 0.983, "over_the_bulk's": 0.606, "over_the_bare_film's": 0.728, "quanta_with_the_chemical_potential_shifted_by_eV": {"-0.2": 24.5, "-0.1": 23.5, "+0.1": 24.2, "+0.2": 24.6}, "conductivity_over_the_bulk's_if_all_states_had_one_lifetime": 0.413}}, "density_of_states_at_the_chemical_potential_per_eV_and_atom_of_the_conductor": 0.371, "the_bulk's_density_of_states": 0.327, "mean_of_the_two_faces'_work_functions_eV": 4.5, "adsorption_energy_eV_per_atom": -0.87}, "RPBE": {"lengths_scaled_by": 1.0202, "ballistic_conductance_along": {"[001]": {"in_quanta_of_2e2_over_h_per_nm_of_width": 25.4, "per_area_of_the_cross_section_per_fOhm_m2": 0.619, "the_bulk's_per_fOhm_m2": 1.13, "over_the_bulk's": 0.549, "over_the_bare_film's": 0.7, "quanta_with_the_chemical_potential_shifted_by_eV": {"-0.2": 26.2, "-0.1": 25.8, "+0.1": 25.8, "+0.2": 26.1}, "conductivity_over_the_bulk's_if_all_states_had_one_lifetime": 0.381}, "[1-1-1]": {"in_quanta_of_2e2_over_h_per_nm_of_width": 23.9, "per_area_of_the_cross_section_per_fOhm_m2": 0.585, "the_bulk's_per_fOhm_m2": 0.971, "over_the_bulk's": 0.602, "over_the_bare_film's": 0.73, "quanta_with_the_chemical_potential_shifted_by_eV": {"-0.2": 24.8, "-0.1": 23.9, "+0.1": 24.6, "+0.2": 24.4}, "conductivity_over_the_bulk's_if_all_states_had_one_lifetime": 0.414}}, "density_of_states_at_the_chemical_potential_per_eV_and_atom_of_the_conductor": 0.382, "the_bulk's_density_of_states": 0.335, "mean_of_the_two_faces'_work_functions_eV": 4.38, "adsorption_energy_eV_per_atom": -0.52}}, "agreement_on_the_conductance_per_area": {"[001]": {"range_across_methods_as_percent_of_their_mean": 5, "it_is": "below the bulk's in every method"}, "[1-1-1]": {"range_across_methods_as_percent_of_their_mean": 5, "it_is": "below the bulk's in every method"}}, "inside_the_film": {"about": "In r²SCAN. The shares of the conductance along [001] weigh each state by its projections on the atoms' spheres, which favour d orbitals.", "layers": 29, "spacings_of_the_top_layers_in_the_bulk_and_here_A": [[1.349, 1.257], [0.77, 0.98], [0.77, 0.819]], "the_cover": {"atoms_per_nm2": 4.9, "height_over_the_conductor's_highest_atom_A": 0.12, "bonds_within_1.25_times_its_shortest_A": {"Al": [1.81, 1.81, 1.85]}, "percent_of_the_conductance": 2.1}, "percent_of_the_conductance_by_layer_from_the_top": [["Al2", 2.3], ["Al", 0.7], ["Cu2", 6.3], ["Al", 1.5], ["Al2", 2.8], ["Al", 1.4], ["Cu2", 7.3], ["Al", 1.6], ["Al2", 3.3], ["Al", 1.5], ["Cu2", 7.9], ["Al", 1.6], ["Al2", 3.3], ["Al", 1.5], ["Cu2", 7.7], ["Al", 1.6], ["Al2", 3.4], ["Al", 1.6], ["Cu2", 8.4], ["Al", 1.6], ["Al2", 3.2], ["Al", 1.6], ["Cu2", 7.9], ["Al", 1.7], ["Al2", 3.2], ["Al", 1.3], ["Cu2", 7.5], ["Al", 1.2], ["Al2", 3.0]], "surface_states": {"about": "States with over three quarters of their weight within 5 Å of the outermost atoms. We haven't tested which of them are topological.", "percent_of_the_conductance": 1, "percent_of_the_atoms_that_lie_there": 38}}, "structure_in_r²SCAN": {"repeat_A": [[4.7938, 0.0, 0.0], [2.3969, 4.2391, 0.0]], "currents'_directions": {"[001]": [1.0, 0.0, 0.0], "[1-1-1]": [0.492, -0.87, 0.0]}, "atoms_A": [["Al", 2.384, 3.483, 7.512], ["Al", 2.384, 0.754, 7.512], ["Al", 4.783, 2.119, 8.758], ["Cu", 5.982, 4.24, 9.651], ["Cu", 3.585, 4.237, 9.651], ["Al", 2.385, 2.119, 10.353], ["Al", 4.785, 3.463, 11.754], ["Al", -0.009, 0.775, 11.754], ["Al", 2.388, 2.119, 13.081], ["Cu", 3.588, 4.238, 13.863], ["Cu", 5.985, 4.239, 13.863], ["Al", 4.789, 2.119, 14.623], ["Al", 2.389, 3.466, 15.982], ["Al", 2.389, 0.771, 15.982], ["Al", 4.792, 2.119, 17.322], ["Cu", 5.988, 4.24, 18.099], ["Cu", 3.591, 4.237, 18.099], ["Al", 2.393, 2.119, 18.861], ["Al", 4.79, 3.468, 20.22], ["Al", -0.004, 0.77, 20.22], ["Al", 2.398, 2.119, 21.568], ["Cu", 3.594, 4.24, 22.342], ["Cu", 5.991, 4.237, 22.342], ["Al", 4.792, 2.119, 23.12], ["Al", 2.391, 3.47, 24.465], ["Al", 2.391, 0.768, 24.465], ["Al", 4.794, 2.119, 25.819], ["Cu", 5.99, 4.243, 26.587], ["Cu", 3.593, 4.234, 26.587], ["Al", 2.398, 2.119, 27.364], ["Al", 4.802, 3.469, 28.715], ["Al", 0.008, 0.769, 28.715], ["Al", 2.435, 2.119, 30.06], ["Cu", 3.624, 4.254, 30.843], ["Cu", 6.02, 4.222, 30.843], ["Al", 4.813, 2.119, 31.595], ["Al", 2.455, 3.476, 32.985], ["Al", 2.455, 0.762, 32.985], ["Al", 4.94, 2.119, 34.29], ["Cu", 6.112, 4.345, 35.109], ["Cu", 3.716, 4.132, 35.109], ["Al", 2.485, 2.119, 36.089], ["Al", 5.088, 3.646, 37.346], ["Al", 0.294, 0.592, 37.346], ["N", 1.253, 2.119, 37.471]]}, "run_times": ["r²SCAN relaxation of a bulk crystal, in VASP, 4 runs (1 to 6 atoms): 12 to 274 s each on 16 vCPUs (AMD EPYC).", "r²SCAN bands of a bulk crystal, in VASP (6 atoms): 454 s on 32 vCPUs (AMD EPYC).", "PBEsol relaxation of a bulk crystal, in VASP, 4 runs (1 to 6 atoms): 6 to 126 s each on 16 vCPUs (AMD EPYC).", "PBEsol bands of a bulk crystal, in VASP (6 atoms): 163 s on 32 vCPUs (AMD EPYC).", "RPBE relaxation of a bulk crystal, in VASP, 4 runs (1 to 6 atoms): 6 to 134 s each on 16 vCPUs (AMD EPYC).", "RPBE bands of a bulk crystal, in VASP (6 atoms): 176 s on 32 vCPUs (Intel Xeon).", "PBEsol relaxation of a film, in VASP, 10 runs (44 to 45 atoms): 562 to 5,780 s each on 32 vCPUs (AMD EPYC, Intel Xeon).", "r²SCAN relaxation of a film, in VASP, 3 runs (44 to 45 atoms): 2,324 to 12,668 s each on 32 vCPUs (AMD EPYC).", "r²SCAN single point of a film, in VASP, 7 runs (44 to 45 atoms): 2,520 to 17,142 s each on 32 vCPUs (AMD EPYC, Intel Xeon).", "r²SCAN bands of a film, in VASP, 2 runs (44 to 45 atoms): 9,431 to 11,351 s each on 32 vCPUs (AMD EPYC, Intel Xeon).", "r²SCAN single point of a bulk crystal, in VASP, 2 runs (1 to 6 atoms): 20 to 382 s each on 16 vCPUs (AMD EPYC).", "PBEsol bands of a film, in VASP, 2 runs (44 to 45 atoms): 2,988 to 3,597 s each on 32 vCPUs (AMD EPYC).", "PBEsol single point of a bulk crystal, in VASP, 2 runs (1 to 6 atoms): 5 to 424 s each on 16 vCPUs (AMD EPYC).", "RPBE bands of a film, in VASP, 2 runs (44 to 45 atoms): 4,762 to 5,353 s each on 32 vCPUs (AMD EPYC, Intel Xeon).", "RPBE single point of a bulk crystal, in VASP, 2 runs (1 to 6 atoms): 37 to 441 s each on 16 vCPUs (AMD EPYC).", "PBEsol relaxation of a film, in VASP, which ended unfinished, 4 runs (45 atoms): 7,900 to 13,857 s each on 32 vCPUs (AMD EPYC, Intel Xeon).", "r²SCAN relaxation of a molecule, in VASP, 2 runs (2 atoms): 21 to 35 s each on 16 vCPUs (AMD EPYC).", "r²SCAN single point of a molecule, in VASP (2 atoms): 20 s on 16 vCPUs (AMD EPYC).", "PBEsol single point of a film, in VASP (44 atoms): 1,086 s on 32 vCPUs (AMD EPYC).", "PBEsol relaxation of a molecule, in VASP, 2 runs (2 atoms): 8 to 25 s each on 16 vCPUs (AMD EPYC, Intel Xeon).", "PBEsol single point of a molecule, in VASP (2 atoms): 11 s on 16 vCPUs (AMD EPYC).", "RPBE single point of a film, in VASP (44 atoms): 1,443 s on 32 vCPUs (AMD EPYC).", "RPBE relaxation of a molecule, in VASP, 2 runs (2 atoms): 7 to 18 s each on 16 vCPUs (AMD EPYC, Intel Xeon).", "RPBE single point of a molecule, in VASP (2 atoms): 19 s on 16 vCPUs (AMD EPYC)."]}